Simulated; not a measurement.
{"formula": "MnGaIBr4", "space_group": "P-1", "property": "orbital make-up of the electronic states", "method": {"name": "r²SCAN+U+rVV10 (U = 1.7 eV on Mn), with Löwdin's projections of the states", "program": "our DFT code", "known_error": "In our tests on eleven compounds of Cr to Ni, VASP's U, which acts on other orbitals than our DFT code's, gave the d states 1 to 9 points more of the valence edge, in one made the lowest empty state another band's, and moved the d states' centre up by up to 0.4 eV and the anion's p down by up to 0.6 in the five where those were compared, while another choice of orbitals often changes a share by 10 to 60% of itself."}, "notes": ["Our DFT code projects the states on free atoms' orbitals, made orthogonal by Löwdin's method, and our own script averages over energy, so counts and shares are approximate.", "A shell's centre is the mean energy of the middle 80% of its filled states, over all its element's atoms, and its marks are the means around their 10% and 90% points. Its count includes its share of the bonds, so a formally empty shell has one too.", "The U lowers the filled states of the shell that it acts on and raises the empty ones, so these figures depend on its size.", "The shares of the highest filled and the lowest empty state are means over any states that are degenerate with them. Those within 0.3 eV can differ, since a flatter band nearby can outweigh that state.", "The rest of the states lies in shells that aren't named, such as most elements' outer s, or in no orbital, as between the atoms. Most metals' empty p shells aren't projected on, so their neighbours' counts and shares take in part of that weight.", "These states are calculated without spin–orbit coupling, which would split Br 4p and I 5p.", "The remaining notes are on the crystal's structure and ground state.", "In our tests on five chlorides and bromides, the gap in r²SCAN with a U was up to 1.5 eV too narrow.", "r²SCAN+U+rVV10 can choose the wrong magnetic order, or give one to a crystal that really has none."], "structure": {"cell": {"a": 7.045, "b": 7.196, "c": 10.104, "alpha": 77.46, "beta": 72.74, "gamma": 68.27}, "sites": [["Mn", "2i", 0.0502, 0.0473, 0.3034], ["Ga", "2i", 0.3594, 0.8493, 0.8655], ["I", "2i", 0.2424, 0.735, 0.4831], ["Br", "2i", 0.138, 0.661, 0.8829], ["Br", "2i", 0.1926, 0.1558, 0.7451], ["Br", "2i", 0.2997, 0.291, 0.2691], ["Br", "2i", 0.3738, 0.8222, 0.0984]], "relaxed_in": "r²SCAN+U+rVV10 (U = 1.7 eV on Mn)", "starting_structure": "a calculated one from the Alexandria database"}, "values": {"filled_shells": {"Mn 3d": {"electrons_per_atom": 5.2, "centre_eV": -3.78, "lower_mark_eV": -4.5, "upper_mark_eV": -1.7}, "Ga 4s": {"electrons_per_atom": 1.0, "centre_eV": -8.2, "lower_mark_eV": -15.6, "upper_mark_eV": -6.2}, "Ga 4p": {"electrons_per_atom": 1.6, "centre_eV": null, "lower_mark_eV": null, "upper_mark_eV": -3.0}, "I 5p": {"electrons_per_atom": 5.5, "centre_eV": -1.33, "lower_mark_eV": -3.4, "upper_mark_eV": -0.4}, "Br 4p": {"electrons_per_atom": 5.3, "centre_eV": -2.73, "lower_mark_eV": -4.8, "upper_mark_eV": -1.4}}, "shares_within_0.3_eV_of_the_valence_band_top_percent": {"I 5p": 72, "Mn 3d": 13, "Br 4p": 12, "Ga 4p": 1, "the rest": 2}, "shares_within_0.3_eV_of_the_conduction_band_bottom_percent": {"Ga 4s": 40, "Br 4p": 35, "Mn 3d": 10, "I 5p": 1, "Ga 4p": 1, "the rest": 13}, "shares_of_the_highest_filled_state_percent": {"I 5p": 74, "Mn 3d": 13, "Br 4p": 11, "Ga 4p": 1, "the rest": 2}, "shares_of_the_lowest_empty_state_percent": {"Ga 4s": 40, "Br 4p": 33, "Mn 3d": 5, "I 5p": 2, "the rest": 20}}, "ground_state": {"method": "r²SCAN+U+rVV10", "program": "our DFT code", "energy_above_hull_meV_per_atom": 33, "magnetic_order": "antiferromagnetic"}, "notes_on_the_results": {"notes": ["Part of Ga 4p lies far down, among the s bands, which pull its lower mark down to −15.4 eV, and can pull its centre too, which comes out at −7.36 eV, so neither is given as a value.", "Energies are from the valence-band top, and states are counted down to −12 eV, or −17 for Ga 4s, Ga 4p, I 5p and Br 4p. A shell may have gaps between its marks, so its centre is a mean and needn't be a level. Weight in a distant band can pull a mark far out, and the centre too.", "The remaining notes are on the crystal's structure and ground state.", "The crystal's relaxation began in space group C2/m with 14 atoms in the primitive cell, and didn't keep that symmetry."]}, "run_times": {"this_property": ["Our DFT code, r²SCAN+U+rVV10 single point with density of states (28 atoms, 36 k-points, 240-point k-mesh for the density of states, spin-polarised): 7.2 min on 16 vCPUs (Intel Xeon)."]}}